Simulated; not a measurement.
{"formula": "Tl2HfTe3O12", "space_group": "R-3m", "property": "refractive index and optical absorption", "method": {"name": "r²SCAN by independent particles, moved to HSE06's gap, without excitons, local fields, phonons or spin–orbit coupling", "program": "dft", "known_error": "In our tests on 54 crystals with direct gaps over 1.2 eV, it missed the refractive index measured below the gap by 3% on average, while Abbe numbers were about a quarter too high, and absorption near the edge was often only half the measured."}, "notes": ["If p, d or f levels of Tl and Te form a band edge, spin–orbit coupling mixes them, which can brighten a weak or forbidden transition, though not one that parity forbids.", "The onsets share the error of HSE06's gap. In our tests on 150 semiconductors to which it gave 1 to 4 eV, HSE06 missed the measured gap by 0.3 eV on average, and was up to about 1 eV too narrow in ionic ones.", "The remaining notes are on the crystal's structure and ground state.", "The gap in r²SCAN is typically 20 to 30% too narrow, by our tests."], "structure": {"cell": {"a": 7.218, "c": 18.055}, "sites": [["Tl", "6c", 0, 0, 0.3657], ["Hf", "3a", 0, 0, 0], ["Te", "9d", 0.5, 0, 0.5], ["O", "18h", 0.131, 0.869, 0.1884], ["O", "18h", 0.1347, 0.8653, 0.9347]], "relaxed_in": "r²SCAN", "starting_structure": "a calculated one from the Alexandria database"}, "values": {"refractive_index_at_long_wavelengths": 1.95, "electronic_permittivity": 3.79, "refractive_index_at_589_nm": 1.99, "refractive_index_at_589_nm_by_polarisation": {"across c": 1.98, "along c": 2.02}, "birefringence_at_long_wavelengths": 0.036, "birefringence_at_589_nm": 0.041, "abbe_number": 31, "onset_of_direct_absorption_at_1_per_μm_eV": 4.37, "onset_above_band_gap_eV": 0.83, "onset_of_direct_absorption_at_10_per_μm_eV": 4.79, "direct_absorption_at_589_nm_per_μm": 0, "efficiency_of_an_ideal_solar_cell_0.5_μm_thick_by_direct_absorption_percent": 0.0}, "ground_state": {"method": "r²SCAN", "program": "dft", "energy_above_hull_meV_per_atom": 0, "magnetic_order": "none"}, "notes_on_the_results": {"notes": ["Every transition is moved up by 1.06 eV, which makes the least direct gap 4.06 eV, as in HSE06. The band gap in HSE06 is 3.53 eV, and without phonons nothing is absorbed between the two.", "The transition across r²SCAN's least direct gap, at Γ, is forbidden or nearly so: its Kane energy 2|p|²/m is under 0.01 eV. The first transition at that point whose mean Kane energy is 1 eV or more lies 1.01 eV higher.", "Direct absorption that is under 1 per μm, but can still matter in a thick piece, begins at the least direct gap of 4.06 eV.", "The polarisations' onsets lie close together: their spread, from where one reaches 1 per μm to where all do, is 0.07 eV.", "Up to 11 eV, the mean ε₂, smoothed by 0.1 eV, has peaks of 1.8 at 5.5 eV, 5.5 at 8.5 eV, 4.3 at 9.8 eV and 4.1 at 10.5 eV."]}, "run_times": {"this_property": ["HSE06 single point with band energies (18 atoms, 50 k-points, bands at 3 k-points): 35 s on 16 vCPUs (AMD EPYC).", "r²SCAN single point with independent-particle optics (18 atoms, 4×4×4 k-mesh, 148 bands, k·p interpolation between the k-points): 48 s on 4 vCPUs (AMD EPYC).", "r²SCAN single point with independent-particle optics (18 atoms, 4×4×4 k-mesh, 1 k-point for the optics, 35 empty bands): 15 s on 4 vCPUs (AMD EPYC).", "Together these used 14 vCPU-minutes."]}}